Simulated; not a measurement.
{"formula": "IrPd4In5", "space_group": "P4/mmm", "property": "electric field gradients and quadrupole couplings", "method": {"name": "r²SCAN", "program": "our DFT code", "known_error": "In our tests on 74 crystals, 83 quadrupole couplings of various elements lay typically 10% from the measured ones, and within 25% four times in five, though small ones can be far off."}, "notes": ["The gradients are for atoms at rest. Vzz is the tensor's principal value of largest size. A coupling is the size of eQVzz/h, for the isotope's tabulated quadrupole moment Q (Stone, IAEA, INDC(NDS)-0833, 2021). A site's number counts its element's sites in the structure's order. The gradients are calculated with harder PAW data than usual, which can change the gradients at elements other than Ir by about a tenth.", "Spin–orbit coupling is left out, which can move the gradients at and beside Ir and In. In our tests it moved some heavy elements' by next to nothing, and Bi's in Bi₂Se₃ by over half.", "The gradient at Ir is less sure than the known error says. In our repeats of gradients over 0.3 × 10²¹ V/m² that passed our other checks, our DFT code's and VASP's sizes differed by over a quarter at 17 of 48 sites of Ni and 12 of 44 of Ir, against 4% of all others."], "caution": "Some of these results are doubtful; see the notes after them.", "structure": {"cell": {"a": 3.178, "c": 17.104}, "sites": [["Ir", "1a", 0, 0, 0], ["Pd", "2g", 0, 0, 0.1995], ["Pd", "2g", 0, 0, 0.4002], ["In", "1d", 0.5, 0.5, 0.5], ["In", "2h", 0.5, 0.5, 0.0991], ["In", "2h", 0.5, 0.5, 0.3001]], "relaxed_in": "r²SCAN", "starting_structure": "a calculated one from the Alexandria database"}, "values": {"sites": {"Pd1": {"Vzz_1e21_V_per_m2": 1.84, "asymmetry": 0.0, "isotope": "105Pd", "quadrupole_coupling_size_MHz": 29.4, "highest_NQR_line_MHz": 8.82}, "Pd2": {"Vzz_1e21_V_per_m2": 2.43, "asymmetry": 0.0, "isotope": "105Pd", "quadrupole_coupling_size_MHz": 38.8, "highest_NQR_line_MHz": 11.6}, "In1": {"Vzz_1e21_V_per_m2": 0.08, "asymmetry": 0.0, "isotope": "115In", "quadrupole_coupling_size_MHz": 1.52, "highest_NQR_line_MHz": 0.254}, "In2": {"Vzz_1e21_V_per_m2": -1.65, "asymmetry": 0.0, "isotope": "115In", "quadrupole_coupling_size_MHz": 30.9, "highest_NQR_line_MHz": 5.14}, "In3": {"Vzz_1e21_V_per_m2": -0.79, "asymmetry": 0.0, "isotope": "115In", "quadrupole_coupling_size_MHz": 14.8, "highest_NQR_line_MHz": 2.46}}}, "ground_state": {"method": "r²SCAN", "program": "our DFT code", "energy_above_hull_meV_per_atom": 31, "magnetic_order": "none"}, "notes_on_the_results": {"notes": ["At Ir, a coarser mesh of k-points changes the gradient by 8%.", "By Löwdin's projections, Ir's d orbitals hold 8.24 electrons, and dxy + dx²−y² − (dxz + dyz)/2 − dz² is −0.12, with z along the axis of Vzz. These counts move charge from anions to cations, so they compare only between sites with like neighbours, and to about 0.03 electron. A positive imbalance makes Vzz more positive, but uneven p orbitals, which aren't counted, often outweigh it.", "The gradient at Pd1 and Pd2 is what is left of large parts that cancel. In our repeats of gradients over 0.3 × 10²¹ V/m² that passed our other checks, our DFT code's and VASP's sizes differed by over a quarter at 3 of 36 sites of Pd and 12 of 55 of Pt.", "At Pd1, Pd2, In1, In2 and In3, a coarser mesh of k-points may change the gradient by up to a quarter, or by 0.04 × 10²¹ V/m² where it is small."]}, "run_times": {"this_property": ["Our DFT code, r²SCAN single point with electric field gradients, 2 runs (10 atoms, 800 eV cutoff): 28 s (1,176 k-points) and 61 s (2,352 k-points) on 16 vCPUs (AMD EPYC).", "Our DFT code, r²SCAN single point (10 atoms, 484 k-points): 25 s on 4 vCPUs (AMD EPYC).", "Together these used 25 vCPU-minutes."]}}